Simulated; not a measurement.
{"formula": "Fe2O(CO3)2", "space_group": "C2/c", "property": "magnetic ordering temperature, exchange couplings and magnons", "method": {"name": "r²SCAN+U+rVV10 (U = 2.5 eV on Fe) fit to collinear orders' energies, with a classical Monte Carlo", "program": "The DFT code and UppASD 6.0.2", "known_error": "On oxides and fluorides with a U it was mostly too low, and came within a quarter of the measured ordering temperature for 7 of 9 in our first test but only 1 of 11 in a second, where it gave 0.1 to 2 times the measured one, and it was far too high for a ferromagnetic iodide."}, "notes": ["These values belong to the calculated collinear order, which may well not be the real one, and another order would have others.", "The couplings are from the energies of collinear orders, with the relaxed crystal held. 13 runs were made, in cells of up to 44 atoms. The k-meshes have 20 to 40 points.", "The model leaves out anisotropy, which can hold a collinear order against a small gain.", "The Curie–Weiss temperature is much rougher than an ordering temperature, and can have the wrong sign where couplings compete.", "A coupling's neighbours are the number of such pairs that an atom of its first site has, on average.", "With the same couplings, quantum spins S would have mean-field and Curie–Weiss temperatures (S + 1)/S times as large as these classical ones.", "With a U the couplings and magnons may still be too strong. Classical spins order too low, which can hide that in the temperature.", "The remaining notes are on the crystal's structure and ground state.", "In our tests on oxides, the gap in r²SCAN with a U missed measured ones by 0.5 eV on average, and was about as often too wide as too narrow.", "r²SCAN+U+rVV10 can choose the wrong magnetic order, or give one to a crystal that really has none."], "caution": "Some of these results are doubtful; see the notes after them.", "values": {"neel_temperature_K": null, "mean_field_temperature_K": null, "curie_weiss_temperature_K": -781, "model_keeps_the_order": false, "magnon_bandwidth_meV": null, "mean_spins_with_what_they_induce_μB": {"Fe": 5.0}, "chief_couplings": [{"pair": "Fe–Fe", "distance_Å": 3.43, "neighbours": 1, "spins": "opposed", "J_meV": -190.2}, {"pair": "Fe–Fe", "distance_Å": 3.43, "neighbours": 1, "spins": "opposed", "J_meV": -2.3}, {"pair": "Fe–Fe", "distance_Å": 4.86, "neighbours": 2, "spins": "parallel", "J_meV": -1.7}, {"pair": "Fe–Fe", "distance_Å": 4.95, "neighbours": 2, "spins": "parallel", "J_meV": -1.6}, {"pair": "Fe–Fe", "distance_Å": 5.14, "neighbours": 1, "spins": "opposed", "J_meV": -2.9}]}, "structure": {"cell": {"a": 4.855, "b": 8.63, "c": 12.903, "beta": 92.27}, "sites": [["Fe", "8f", 0.05, 0.0862, 0.3822], ["C", "8f", 0.0665, 0.2386, 0.9052], ["O", "4e", 0, 0.0318, 0.25], ["O", "8f", 0.0592, 0.3649, 0.6122], ["O", "8f", 0.0603, 0.1174, 0.5592], ["O", "8f", 0.1758, 0.2731, 0.1093]], "relaxed_in": "r²SCAN+U+rVV10 (U = 2.5 eV on Fe)", "starting_structure": "a calculated one from the Alexandria database"}, "ground_state": {"method": "r²SCAN+U+rVV10", "program": "dft", "energy_above_hull_meV_per_atom": 85, "magnetic_order": "antiferromagnetic"}, "notes_on_the_results": {"notes": ["They are fitted to E = −Σ J e·e over pairs of unit vectors, so a positive J favours parallel spins. There are 7 couplings, out to 5.1 Å, which take in those of longer bonds. Of the couplings, 2 are too small to tell from none, and taken as none. The fit misses the energies by 0.79 meV per spin, where those energies span 200 meV per spin.", "All of one atom's couplings add up to: Fe +189 meV. In such a sum each counts as positive where it favours this order. In the model, parallel spins lie 195 meV per spin above this order, with the structure held.", "Cooled in UppASD, the model ends in a spiral or canted state, 4.2 meV per spin below this order. That gain is 4.3% of the cooled state's energy. In that state the Fe–Fe pairs at 3.43 Å that are opposed in this order have a mean cosine of −0.75, and the Fe–Fe pairs at 4.86 Å that are parallel in this order have a mean cosine of −0.98.", "In a classical Monte Carlo (UppASD) the cooled state orders at 30 K, against 763 K in mean field. Since that state isn't the collinear order that was calculated, neither of its temperatures is given as a value. Many other orders have almost the same energy, and the order in which the simulated sample began may only be frozen in, so the Monte Carlo's figure is an upper bound.", "The remaining notes are on the crystal's structure and ground state.", "The crystal's relaxation began in space group P-1 with 22 atoms in the primitive cell, and ended within 0.03 Å of the higher symmetry of space group C2/c.", "The crystal's strongest bonds, judged by their lengths, formed layers before its relaxation, and now form a three-dimensional network.", "A non-collinear magnetic order, of which none was calculated, is likely to be lower."]}, "run_times": {"this_property": ["r²SCAN+U+rVV10 single point, 13 runs (spin-polarised): from 7 s to 43 s (both of those: 44 atoms, 20 k-points) on 16 vCPUs, summing to 3.3 min.", "UppASD, classical Heisenberg Monte Carlo temperature scan with the model's ground state (4 spins and 14 couplings per cell, supercells of some thousands of spins): 35 s on 16 vCPUs (AMD EPYC).", "Together these used 62 vCPU-minutes."]}}